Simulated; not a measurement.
{"material": "ZnS with Cd on 25% of the cation sites, stress-free", "series": ["ZnS with 12 X on cation sites, in a cell of 48 formula units, stress-free: the element X changes", "ZnS with n Cd on cation sites, in a cell of 48 formula units, stress-free: the number n changes"], "method": "Plane-wave PAW DFT in our DFT code, with static nuclei, in a neutral periodic cell of 48 formula units, Zn36Cd12S48. Structures were searched with the learned potential PET-MAD, which also proposed the steps, and relaxed on r²SCAN+rVV10's forces at the k-point (¼, ¼, ¼). Values in r²SCAN, PBEsol and LDA are each relaxed again in that functional, on its own lattice, and HSE06's are single points on the r²SCAN+rVV10 structures. Energies, gaps and charges are taken on four k-points that include Γ, after a search for lower electronic states, which also tries spin in the main method, and in the others if the gap is narrow. A gap is between the last filled and the first empty level there, a defect's included. The smooth cutoff is centred at 570 eV, or 510 eV in HSE06. The cell's size and c/a are free, and it keeps its hexagonal or cubic shape. The cations are in one fixed quasi-random arrangement. Coordinations are Hoppe's effective ones, with their weighted bond lengths. The layered structure is the wurtzite's own cell, relaxed with each column's mean buckling held at zero, so it needn't be a minimum. Rock salt and zinc blende have a quasi-random arrangement of their own. Two cells' levels are lined up by the mean electrostatic potential at their S atoms. There is no vibrational, surface or interface energy.", "known_errors": ["The checks against measurements give mean differences, for r²SCAN+rVV10 unless another method is named. Our marks were set beforehand. A value's is in brackets, and changes between compositions or stresses have to be within 50% of their size, with 80% going the right way.", "The lattice constant a, against AlScN and GaScN films: 0.8% off on 13 values (mark 1%); the changes are 31% off; 9 of 9 go the right way. This met our marks.", "The ratio c/a, against AlScN, AlBN, GaScN and ZnMgO films: 0.9% off on 20 values (mark 1.5%); the changes are 33% off; 12 of 12 go the right way. This met our marks.", "The HSE06 gap, against AlScN, AlBN, AlYN and ZnMgO films: 12% off on 13 values (mark 10%); the changes are 39% off; 7 of 8 go the right way. This missed our marks.", "The dopant's share past which rock salt is lower than wurtzite, against where it first appears in films: 33% off on 4 values (mark 25%). This missed our marks. It's 49% against 35 to 40% in AlScN, 37% against 58% in ZnMgO, and 19% against 30% in AlCrN.", "Other dopants weren't checked, nor the effects of vacancies or strain.", "VASP's r²SCAN+rVV10 differs by 1% on 7 energies (of 339 meV per formula unit on average).", "In undoped crystals, on 33 energies (of 350 meV per formula unit on average), the differences from the RPA are 3% for r²SCAN+rVV10, 5% for r²SCAN, 9% for PBEsol, 6% for LDA and 4% for HSE06.", "A doped cell's stress-free phases are searched twice, the second time harder. So a lower form may remain.", "Another quasi-random arrangement of the dopants changed 36 energies between phases by 5% on average, and 27 meV per formula unit at most."], "energy_over_the_wurtzite_phase_meV_per_formula_unit": {"layered hexagonal (held flat)": {"r²SCAN+rVV10": 303.6, "r²SCAN": 305.3, "PBEsol": 300.3, "LDA": 317.6, "HSE06": 301.2, "methods_agree_on_the_sign": "yes"}, "zinc blende": {"r²SCAN+rVV10": -2.0, "r²SCAN": -1.6, "PBEsol": -2.6, "LDA": -3.9, "HSE06": -0.3, "methods_agree_on_the_sign": "too close to tell"}}, "lowest_of_these": {"r²SCAN+rVV10": "zinc blende or wurtzite (within 2 meV)", "r²SCAN": "zinc blende or wurtzite (within 2 meV)", "PBEsol": "zinc blende", "LDA": "zinc blende", "HSE06": "zinc blende or wurtzite (within 2 meV)"}, "changes": {"from": "ZnS, stress-free", "the layered hexagonal (held flat) phase's energy over the wurtzite phase's, in meV per formula unit": {"r²SCAN+rVV10": -46.1, "r²SCAN": -43.6, "PBEsol": -40.9, "LDA": -44.0, "HSE06": -33.9, "methods_agree_on_the_sign": "yes"}, "the zinc blende phase's energy over the wurtzite phase's, in meV per formula unit": {"r²SCAN+rVV10": 3.8, "r²SCAN": 3.7, "PBEsol": 3.0, "LDA": 3.0, "HSE06": 2.9, "methods_agree_on_the_sign": "yes"}, "the wurtzite phase's gap, in eV": {"r²SCAN+rVV10": -0.42, "r²SCAN": -0.42, "PBEsol": -0.38, "LDA": -0.41, "HSE06": -0.45, "methods_agree_on_the_sign": "yes"}, "the wurtzite phase's last filled and first empty levels, in eV": {"HSE06": [-0.04, -0.49]}}, "phases": {"wurtzite": {"search": "PET-MAD relaxed 51 starts, of which 51 kept this phase, and r²SCAN+rVV10 refined 2.", "r²SCAN+rVV10": {"a_A": 3.877, "c_A": 6.347, "c_over_a": 1.637, "mean_u": 0.3748, "least_and_most_buckling_of_a_column_A": [0.65, 0.86], "volume_per_cation_site_A3": 41.31, "by_element": {"Zn": {"coordination": 4.0, "bond_A": 2.335, "bader_charge_e": 0.97}, "Cd": {"coordination": 4.0, "bond_A": 2.51, "bader_charge_e": 0.93}, "S": {"coordination": 3.9, "bond_A": 2.367, "bader_charge_e": -0.96}}}, "r²SCAN": {"a_A": 3.894, "c_A": 6.373}, "PBEsol": {"a_A": 3.865, "c_A": 6.329}, "LDA": {"a_A": 3.82, "c_A": 6.263}, "gap_eV": {"r²SCAN+rVV10": 2.36, "r²SCAN": 2.36, "PBEsol": 1.78, "LDA": 1.78, "HSE06": 3.05}}, "layered hexagonal (held flat)": {"r²SCAN+rVV10": {"a_A": 4.045, "c_A": 5.805, "c_over_a": 1.435, "mean_u": 0.5, "least_and_most_buckling_of_a_column_A": [0.0, 0.0], "volume_per_cation_site_A3": 41.12, "by_element": {"Zn": {"coordination": 3.4, "bond_A": 2.315, "bader_charge_e": 1.0}, "Cd": {"coordination": 4.2, "bond_A": 2.553, "bader_charge_e": 0.98}, "S": {"coordination": 3.4, "bond_A": 2.36, "bader_charge_e": -1.0}}}, "r²SCAN": {"a_A": 4.044, "c_A": 5.937}, "PBEsol": {"a_A": 4.045, "c_A": 5.712}, "LDA": {"a_A": 4.004, "c_A": 5.63}, "gap_eV": {"r²SCAN+rVV10": 1.81, "r²SCAN": 1.94, "PBEsol": 1.26, "LDA": 1.15, "HSE06": 2.5}, "last_filled_and_first_empty_levels'_shifts_from_the_wurtzite_phase_eV": {"HSE06": [0.01, -0.54]}}, "rock salt": {"search": "PET-MAD relaxed 27 starts, of which 0 kept this phase, and r²SCAN+rVV10 refined 2.", "not_found": "In r²SCAN+rVV10 it distorted past our own limit of 0.40 Å rms. It ended 0.58 Å rms from that lattice's sites. That end lies at +409.2 meV per formula unit from the wurtzite phase."}, "zinc blende": {"search": "PET-MAD relaxed 51 starts, of which 51 kept this phase, and r²SCAN+rVV10 refined 2.", "r²SCAN+rVV10": {"a_A": 5.486, "volume_per_cation_site_A3": 41.27, "by_element": {"Zn": {"coordination": 4.0, "bond_A": 2.335, "bader_charge_e": 0.97}, "Cd": {"coordination": 4.0, "bond_A": 2.508, "bader_charge_e": 0.92}, "S": {"coordination": 3.9, "bond_A": 2.366, "bader_charge_e": -0.96}}}, "r²SCAN": {"a_A": 5.509}, "PBEsol": {"a_A": 5.47}, "LDA": {"a_A": 5.409}, "gap_eV": {"r²SCAN+rVV10": 2.29, "r²SCAN": 2.29, "PBEsol": 1.71, "LDA": 1.72, "HSE06": 2.98}, "last_filled_and_first_empty_levels'_shifts_from_the_wurtzite_phase_eV": {"HSE06": [-0.01, -0.08]}}}, "r²SCAN+rVV10_structure_of_the_wurtzite_phase": {"cell_A": [[11.63, 0.0, 0.0], [0.0, 13.429, 0.0], [0.0, 0.0, 12.695]], "fractional_positions": {"Zn": "0.9976 0.0041 0.9992; 0.1591 0.2527 0.0029; 0.9984 0.1645 0.2492; 0.1618 0.4134 0.2466; 0.9943 0.0022 0.4998; 0.1572 0.2527 0.4977; 0.9956 0.1675 0.7502; 0.1573 0.4145 0.7540; 0.9981 0.4975 0.9971; 0.9996 0.6688 0.2531; 0.1605 0.9209 0.2536; 0.9965 0.5001 0.5031; 0.1582 0.7520 0.5003; 0.9938 0.6652 0.7461; 0.1577 0.9178 0.7463; 0.3282 0.1706 0.2552; 0.5022 0.4109 0.2512; 0.5066 0.2500 0.4940; 0.3303 0.4961 0.0046; 0.5051 0.7468 0.9965; 0.5020 0.9208 0.2545; 0.5067 0.7517 0.5041; 0.5060 0.9147 0.7465; 0.8355 0.2498 0.9963; 0.6711 0.1631 0.2561; 0.6732 0.9988 0.5005; 0.8350 0.2488 0.5024; 0.6739 0.1632 0.7430; 0.8363 0.4163 0.7510; 0.6705 0.5032 0.9969; 0.8370 0.7491 0.9972; 0.8381 0.9180 0.2516; 0.6727 0.5011 0.5041; 0.8351 0.7504 0.5013; 0.6747 0.6699 0.7516; 0.8375 0.9169 0.7467", "Cd": "0.1587 0.7496 0.9995; 0.3323 0.9990 0.0066; 0.5057 0.2530 0.0066; 0.3330 0.0008 0.4954; 0.3283 0.1655 0.7456; 0.5046 0.4145 0.7477; 0.3348 0.6653 0.2507; 0.3305 0.4972 0.4939; 0.3310 0.6696 0.7502; 0.6719 0.9965 0.0005; 0.8369 0.4146 0.2492; 0.6692 0.6703 0.2495", "S": "0.9995 0.0021 0.1846; 0.1622 0.2484 0.1877; 0.9966 0.1654 0.4345; 0.1505 0.4136 0.4298; 0.9973 0.0049 0.6840; 0.1515 0.2547 0.6817; 0.9991 0.1681 0.9353; 0.1641 0.4164 0.9389; 0.0095 0.5080 0.1810; 0.1575 0.7578 0.1963; 0.9969 0.6639 0.4380; 0.1518 0.9148 0.4364; 0.9985 0.5004 0.6875; 0.1515 0.7546 0.6846; 0.9886 0.6571 0.9290; 0.1549 0.9231 0.9291; 0.3315 0.0025 0.2056; 0.5022 0.2437 0.2035; 0.3302 0.1815 0.4390; 0.5145 0.4150 0.4355; 0.3326 0.9854 0.6930; 0.5115 0.2408 0.6769; 0.3233 0.1754 0.9428; 0.5011 0.4285 0.9438; 0.3332 0.4862 0.1897; 0.5001 0.7640 0.1788; 0.3335 0.6803 0.4492; 0.5135 0.9130 0.4371; 0.3197 0.4918 0.6907; 0.5130 0.7514 0.6868; 0.3402 0.6606 0.9487; 0.5000 0.9069 0.9291; 0.6696 0.9992 0.1980; 0.8327 0.2385 0.1810; 0.6720 0.1641 0.4397; 0.8338 0.4146 0.4471; 0.6711 0.9979 0.6859; 0.8345 0.2519 0.6867; 0.6767 0.1696 0.9262; 0.8329 0.4151 0.9371; 0.6579 0.4956 0.1797; 0.8454 0.7568 0.1815; 0.6695 0.6658 0.4469; 0.8350 0.9145 0.4367; 0.6800 0.5071 0.6873; 0.8350 0.7531 0.6853; 0.6715 0.6679 0.9369; 0.8465 0.9103 0.9304"}}, "run_times": ["one phase's search with PET-MAD, and its r²SCAN+rVV10 relaxations in our DFT code, 6 runs (96 atoms): 106 to 667 s each on 8 vCPUs (AMD EPYC, AMD EPYC 9755, Intel Xeon).", "one route's r²SCAN+rVV10 relaxations and elastic bands in our DFT code, with starts and steps from PET-MAD (96 atoms): 1,217 s on 8 vCPUs (AMD EPYC 9755).", "r²SCAN+rVV10 single points in our DFT code, with a search for lower electronic states and Bader charges (96 atoms): 1,495 s on 8 vCPUs (AMD EPYC 9755).", "the phases, bands and saddle relaxed again in r²SCAN, in our DFT code, with steps from PET-MAD (96 atoms): 1,449 s on 8 vCPUs (AMD EPYC 9755).", "r²SCAN single points in our DFT code, with a search for lower electronic states (96 atoms): 284 s on 8 vCPUs (AMD EPYC 9755).", "the phases, bands and saddle relaxed again in PBEsol, in our DFT code, with steps from PET-MAD (96 atoms): 866 s on 8 vCPUs (AMD EPYC 9755).", "PBEsol single points in our DFT code, with a search for lower electronic states (96 atoms): 206 s on 8 vCPUs (AMD EPYC 9755).", "the phases, bands and saddle relaxed again in LDA, in our DFT code, with steps from PET-MAD (96 atoms): 1,249 s on 8 vCPUs (AMD EPYC 9755).", "LDA single points in our DFT code, with a search for lower electronic states (96 atoms): 137 s on 8 vCPUs (AMD EPYC 9755).", "HSE06 single points in our DFT code, with a search for lower electronic states (96 atoms): 59 s on one H100."]}